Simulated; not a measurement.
{"formula": "Ge2TeSe", "space_group": "Pm", "property": "point defect", "of": {"defect": "interstitial Se"}, "method": {"name": "r²SCAN+rVV10 supercell at one k-point, searched from several starting structures in PBEsol, corrected for its size, and set against HSE06's band edges", "program": "VASP 6.6.1, with our DFT code for the band edges and the permittivity, and pydefect 0.10.1 for the correction", "known_error": "This sort of defect wasn't checked systematically, but donors' levels deeper than 0.1 eV were 0.4 eV from measured ones on average, and anion vacancies' 0.6 eV; formation energies were 0.5 eV off for Schottky and Frenkel pairs, nearly all in halides, and a like calculation of neutral oxygen vacancies was 0.8 eV off; those tests had no host whose gap r²SCAN closes."}, "notes": ["Charges from 0 to −2 were calculated, in a supercell of 48 atoms whose images lie 11.1 Å apart. There, at one mean-value k-point, away from Γ, VASP relaxed nine defect structures with PBEsol, and then, with r²SCAN+rVV10, the best at each charge that the defect held. A relaxation stops, often at its first step in the second functional, once it is predicted to gain under 4 meV more in the first or 8 meV in the second, and that gain is counted. One that runs out of steps may have up to 50 meV left. The size correction (after Kumagai and Oba) uses a static permittivity of 37 to 99 by axis, from our DFT code's perturbation theory with r²SCAN. That functional gives this crystal next to no gap, so the permittivity is a rough one, from a coarse k-mesh that avoids the points of high symmetry."], "caution": "Some of these results are doubtful; see the notes after them.", "values": {"host_band_gap_eV": 0.2, "stable_charges": [0, -2], "further_charges_may_be_stable": true, "transition_levels": [{"charges": "0/-2", "above_valence_band_eV": 0.16, "below_conduction_band_eV": 0.04}], "formation_energy_with_fermi_level_at_valence_band_top_eV": {"0": 1.59, "-2": 1.91}, "formation_energy_with_fermi_level_in_mid_gap_eV": 1.59, "growth_for_these_energies": {"favours_the_defect": "most", "chemical_potentials_from_elements_at_0_K_eV": {"Se": -0.42}, "in_equilibrium_with": ["the phases into which the crystal would decompose, in its place", "solid GeTe from Alexandria", "solid GeSe₂ from the Materials Project"]}, "opposite_growth": {"chemical_potentials_from_elements_at_0_K_eV": {"Se": -0.48}, "in_equilibrium_with": ["the phases into which the crystal would decompose, in its place", "elemental Ge", "solid GeTe from Alexandria"], "adds_to_formation_energy_eV": 0.07}}, "structure": {"cell": {"a": 4.276, "b": 4.045, "c": 5.91, "beta": 94.32}, "sites": [["Ge", "1a", 0, 0, 0], ["Ge", "1b", 0.4645, 0.5, 0.4688], ["Te", "1a", 0.9223, 0, 0.5162], ["Se", "1b", 0.3965, 0.5, 0.03]], "relaxed_in": "r²SCAN+rVV10", "starting_structure": "an ordered model of a disordered alloy, made by putting other elements into a structure from the Materials Project or the Crystallography Open Database and relaxing it with the learned potential PET-OMat"}, "ground_state": {"method": "r²SCAN+rVV10", "program": "our DFT code", "energy_above_hull_meV_per_atom": 58, "magnetic_order": "none"}, "notes_on_the_results": {"notes": ["Aligned by the mean electrostatic potential, HSE06's valence-band top lies 0.05 eV below r²SCAN+rVV10's, and its conduction-band bottom 0.13 eV above r²SCAN+rVV10's, whose gap is 0.03 eV with the supercell's settings. Since its bands meet or nearly do, r²SCAN+rVV10's edges needn't be the same states as HSE06's, so whatever rests on them is rough. Spin–orbit coupling is left out, and may narrow that gap by up to a few tenths of an eV. Unless it is said below, a deep level stays put while those edges move, so its depth changes by that edge's shift.", "The level (0/−2) takes more than one electron at once (negative U), and there the charge −1 lies at most 0.04 eV higher (as 0 with a free electron).", "At a charge of −2, it has 4 Ge at 2.46 to 2.79 Å and 1 Se at 2.96 Å. At a charge of 0, it has 1 Se at 2.35 Å and 3 Ge at 2.60 to 2.76 Å, and one Se atom has moved 1.0 Å away from it.", "These energies put the crystal 58 meV per atom above its competing phases of other formulas, so it is taken as level with them, which narrows the chemical potentials' range or fixes them. From its element at 0 K, whatever else that would form, it costs 0.42 eV less.", "At a charge of −2 at least one starting structure didn't settle, or rearranged the whole cell, and is left out. No run was made at a positive charge, since the search stops where PBEsol shows no level of the defect's own for more holes, so such a state isn't ruled out. That near the conduction-band bottom, and at so high a charge, (0/−2) may not lie in the gap at all, given the error of the correction for the cell's size.", "No growth is in equilibrium with so unstable a crystal. Its own atoms' chemical potentials are on average 0.06 eV higher than those that are used, and one element's may be several times that, which would shift the formation energies, but not the levels.", "The level (0/−2) lies inside r²SCAN's own conduction band, and would leave the gap if it moved with that edge to HSE06's. Only its likeliest places were calculated, so a lower one may have been missed. Only the nearest neighbours are listed, so longer bonds may be left out.", "The remaining notes are on the crystal's structure and ground state.", "The ground state's bands, in r²SCAN+rVV10, touch or overlap only slightly, and that functional can close a real gap."]}, "run_times": {"this_property": ["Our DFT code, r²SCAN single point, 2 runs (4 atoms): 5 s (90 k-points) and 8 s (350 k-points) on 4 vCPUs (AMD EPYC).", "Our DFT code, r²SCAN single point with band energies, 6 runs (4 atoms): from 6 s (216 k-points, bands at 20 k-points) to 15 s (216 k-points, bands at 339 k-points) on 4 vCPUs (AMD EPYC), summing to 53 s.", "Our DFT code, r²SCAN single point with band energies (4 atoms, 216 k-points, bands at 2,024 k-points): 24 s on 16 vCPUs (AMD EPYC).", "Our DFT code, HSE06 single point with band energies, 4 runs (4 atoms, 168 k-points): from 54 s (bands at 3 k-points) to 3.1 min (bands at 9 k-points) on 16 vCPUs, summing to 6.4 min.", "Our DFT code, r²SCAN DFPT permittivity and Born charges with their ground state (4 atoms, 72 k-points): 79 s on 4 vCPUs (AMD EPYC).", "Our DFT code, r²SCAN DFPT Γ-point phonons with their ground state (4 atoms, 72 k-points): 3.1 min on 4 vCPUs (AMD EPYC).", "pydefect, finite-size charge corrections, 5 runs: 3 s each on 4 vCPUs (AMD EPYC), summing to 15 s.", "Its runs, timed or not, include those on the perfect crystal, and any on an element, but not those behind its hull of competing phases."]}}